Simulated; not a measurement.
{"formula": "BaCuSn2S4", "space_group": "Cmcm", "property": "Bader charges", "method": {"name": "r²SCAN, with Bader's analysis of the density", "program": "our DFT code", "known_error": "In our tests on over 100 crystals, our DFT code's and VASP's mean charges of an element differed by 0.01 e in the median, and by about 0.3 e at most, in perchlorates, where our DFT code's match a calculation with all the electrons."}, "notes": ["A Bader charge is not an oxidation state: in a salt it's usually smaller, and in an alloy it also counts how the atoms share the space.", "Our own script averages the atoms' charges, and gives any maximum of the density on a bond between two like atoms of a non-metal or metalloid to those atoms.", "Electrons between the atoms, as in an electride, count as an atom's unless the density has a maximum there.", "The values leave out spin–orbit coupling."], "values": {"mean_charges_e": {"Ba": 1.48, "Cu": 0.48, "Sn": 1.2, "S": -1.09}, "mean_basin_volumes_Å3": {"Ba": 26.6, "Cu": 13.2, "Sn": 20.0, "S": 27.1}}, "structure": {"cell": {"a": 4.085, "b": 13.217, "c": 13.965}, "sites": [["Ba", "4c", 0, 0.1059, 0.25], ["Cu", "4c", 0, 0.8383, 0.25], ["Sn", "8f", 0, 0.3675, 0.0546], ["S", "4a", 0, 0, 0], ["S", "4c", 0, 0.4208, 0.25], ["S", "8f", 0, 0.2695, 0.6164]], "relaxed_in": "r²SCAN", "starting_structure": "a calculated one from the Alexandria database"}, "ground_state": {"method": "r²SCAN", "program": "our DFT code", "energy_above_hull_meV_per_atom": 76, "magnetic_order": "none"}, "run_times": {"this_property": ["Our DFT code, r²SCAN single point with Bader charges (16 atoms, 240 k-points): 17 s on 16 vCPUs (AMD EPYC)."]}}